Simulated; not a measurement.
{"step": "BCl* + H* → HCl* + B*", "face": "Ni(111)", "about": "Part of a network of reactions for the thermal atomic layer deposition of Ni on itself. The slab was cut from the crystal at rev-vdW-DF2's lattice (a = 3.497 Å), and is 6.1 Å thick, with its lowest 50% of atoms held. It's a magnet in rev-vdW-DF2, with up to 0.7 μB on an atom, and the learned potentials that proposed its structures take no spin. In rev-vdW-DF2's tests of this slab with Cl, CO and an adatom, a finer k-mesh than the energies' moved an energy of adsorption by up to 0.01 eV (0.8%), a wider cell (where the site was the same) by 0.007 eV (0.4%), and more held layers by 0.01 eV (0.6%), where the percentages are of those energies' mean size. r²SCAN+rVV10 makes the clean slab a stronger magnet than rev-vdW-DF2 does (0.81 μB an atom against 0.65), and can stand apart on it: counted from CH₄ and H₂, it puts a C atom 0.48 eV higher, against at most 0.13 on the pure metals without spin.", "method": "Plane-wave PAW DFT in our DFT code. rev-vdW-DF2 made the structures and vibrations, from starts that learned potentials proposed, and r²SCAN+rVV10, optB88-vdW and RPBE are single points on those structures. optB88-vdW is close kin to rev-vdW-DF2, so their agreement shows little, and RPBE has no dispersion, so it binds large fragments too weakly. A star marks what is adsorbed. Each fragment is alone in its cell on a clean face, where a film that grows is crowded and rough. Energies are electronic, with no zero-point energy unless they say so. The slab is Ni64, with its lowest 32 atoms held, in a cell of 0.85 nm² by 22.5 Å, with a dipole correction. Its k-mesh is 2×2 shifted for structures and 3×3 shifted for energies, which are extrapolated from a Gaussian smearing of 0.2 eV. Each energy had a search for lower electronic states. rev-vdW-DF2's also tested for a magnet, and the other methods have spin only where it found one. Reactants and products are each at their lowest found, and apart, from runs that aren't among those timed here.", "search": "The learned potential PET-MAD began 36 scans and 80 guesses with the bonds half made, and refined the lowest.", "known_errors": ["Against 9 binding energies of H, O and small molecules on Ru, Rh and Ir, derived from measurements, the mean absolute error was 0.33 eV (29% of the mean size) in rev-vdW-DF2, 0.49 (43%) in r²SCAN+rVV10, 0.33 (29%) in optB88-vdW and 0.29 (25%) in RPBE. In rev-vdW-DF2, all of them were too strong. RPBE's error is mostly that of NH₃ and two alkanes, which it binds too weakly or not at all. In rev-vdW-DF2, 7 differences between them of over 0.2 eV (0.61 on average) were 25% off, and 100% had the right sign. So rev-vdW-DF2 missed our pass mark (0.2 eV and 25%, with differences under 50% off and 85% right in sign). Trends between faces are barely tested. No measured case had a halogen, a precursor or a large ligand, or was on Mo or a compound.", "A random 162 steps were searched again on PET-MAD alone, about three times as hard and from another seed. In rev-vdW-DF2 its top was over 0.1 eV lower (about 14% of a typical barrier) in 24, and that much higher in 11. Only 10 of the lower ones were converged saddles that lead to the products, and those were at most 0.5 eV lower.", "As a test of the program alone, VASP made r²SCAN+rVV10 single points on the same structures for 1099 steps of smaller fragments without spin. Its barriers differed from our DFT code's by a mean 0.004 eV (0.6% of their mean size), and by at most 0.03."], "outcome": "Its barrier is unknown, which doesn't show that the step is slow. The search with the potential found no path from these reactants to these products.", "reaction_energy_eV": {"rev-vdW-DF2": 2.16, "r²SCAN+rVV10": 2.17, "optB88-vdW": 2.13, "RPBE": 2.24, "range": "0.11 eV, 5% of their mean size (0.04 eV without RPBE)", "signs": "agree"}, "run_times": ["a search for a fragment's poses with the learned potential PET-MAD (66 atoms): 73 s on 16 vCPUs (AMD EPYC).", "a search for a step's saddles with the learned potential PET-MAD (67 atoms): 3,288 s on 16 vCPUs (Intel Xeon)."]}